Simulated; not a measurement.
{"formula": "CePdBi", "space_group": "F-43m", "property": "effective masses", "method": {"name": "r²SCAN+rVV10 without spin–orbit coupling or phonons, as the bare bands' conductivity masses, averaged over each edge's carriers at 300 K", "program": "The DFT code and BoltzTraP2 26.3.1"}, "notes": ["The distance to the next band is the least at one k-point, among the states within 0.1 eV of the edge.", "The masses are averaged over magnetic domains.", "Spin–orbit coupling on its heavy atoms can change the masses markedly.", "The moments are held in their order, which a real crystal may have lost at 300 K. Another order, even of nearly the same energy, can halve or double a heavy mass.", "The remaining notes are on the crystal's structure and ground state.", "r²SCAN leaves the 4f electron of trivalent Ce at the Fermi level, which can make an insulator a metal. A partly filled 4f shell has several states in r²SCAN, and a calculation can end in one that is up to 0.1 eV per atom above the lowest.", "The ground state's two gaps alone don't show whether spin–orbit coupling has inverted the bands.", "In our tests on intermetallic compounds and pnictides of trivalent Ce, HSE06 narrowed the gap in over a third, and widened it in most others. So the gap in r²SCAN+rVV10 can be too wide as well as too narrow.", "With spin–orbit coupling a gap in r²SCAN+rVV10 is usually too narrow, unless the bands are inverted, so it needn't be nearer the real one than the gap without.", "r²SCAN+rVV10 can choose the wrong magnetic order, or give one to a crystal that really has none."], "caution": "Some of these results are doubtful; see the notes after them.", "values": {"electron_mass_mₑ": 0.75, "electron_density_of_states_mass_mₑ": 2.1, "effective_density_of_conduction_states_at_300_K_per_cm3": 7.8e+19, "distance_to_the_next_conduction_band_of_its_spin_eV": 0.32, "hole_mass_mₑ": 13, "hole_density_of_states_mass_mₑ": 19, "effective_density_of_valence_states_at_300_K_per_cm3": 2.1e+21, "distance_to_the_next_valence_band_of_its_spin_eV": 0.0}, "structure": {"cell": {"a": 6.827}, "sites": [["Ce", "4a", 0, 0, 0], ["Pd", "4c", 0.25, 0.25, 0.25], ["Bi", "4b", 0.5, 0.5, 0.5]], "relaxed_in": "r²SCAN+rVV10", "starting_structure": "a calculated one from the Materials Project"}, "ground_state": {"method": "r²SCAN+rVV10", "program": "dft", "energy_above_hull_meV_per_atom": 0, "magnetic_order": "antiferromagnetic", "kind_of_order_is_decided_in_this_method": false}, "notes_on_the_results": {"notes": ["The conduction band may be cerium's 4f, which r²SCAN misplaces.", "The magnetic cell is twice as large as the crystal's primitive cell. That folds the bands, so the next band can be the same one, brought from another wavevector.", "The remaining notes are on the crystal's structure and ground state.", "The magnetic order is undecided, since the lowest states are too close to rank with confidence.", "The gap depends on the order: in r²SCAN+rVV10 and on the same k-points, another state, with a net moment of 1.0 μB per formula unit, has a gap that is 0.14 eV narrower."], "on_the_method": {"known_error": "We have no test on magnets or on bands as narrow as its holes', whose masses depend strongly on the functional, and whose real carriers often hop as small polarons."}}, "run_times": {"this_property": ["r²SCAN+rVV10 single point with band energies, 6 runs (6 atoms, 256 k-points, spin-polarised): from 27 s (bands at 48 k-points) to 53 s (bands at 320 k-points) on 16 vCPUs (AMD EPYC), summing to 4.2 min.", "r²SCAN+rVV10 single point with band energies (6 atoms, 256 k-points, bands at 1 k-point, spin-polarised): 48 s on 4 vCPUs (AMD EPYC).", "BoltzTraP2, band interpolation and Boltzmann transport (6 atoms, 14 bands, 691 irreducible k-points): 34 s on 4 vCPUs (Intel Xeon).", "Together these used 73 vCPU-minutes."]}}